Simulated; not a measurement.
{"formula": "MgScInBr6", "space_group": "P312", "property": "band gap under pressure", "method": {"name": "r²SCAN+rVV10, from cells of slightly less and more volume with the shape and atoms relaxed, at 0 K", "program": "dft", "known_error": "In our tests of r²SCAN on nine mostly stiff crystals without moments, the gap's dE/d ln V was on average 1.0 eV from the measured one and its dE/dP 7 meV per GPa, though a soft crystal's error per GPa can be many times that."}, "notes": ["The remaining notes are on the crystal's structure and ground state.", "The gap of a halide in r²SCAN+rVV10 is typically 25 to 35% too narrow, by our tests."], "structure": {"cell": {"a": 6.882, "c": 6.968}, "sites": [["Mg", "1a", 0, 0, 0], ["Sc", "1c", "1/3", "2/3", 0], ["In", "1f", "2/3", "1/3", 0.5], ["Br", "6l", 0.04, 0.335, 0.2206]], "relaxed_in": "r²SCAN+rVV10", "starting_structure": "a calculated one from the Alexandria database"}, "values": {"gap_slope_with_pressure_meV_per_GPa": -313, "gap_slope_with_log_volume_eV": 5.43, "least_direct_gap_slope_with_log_volume_eV": 5.53, "hydrostatic_bulk_modulus_GPa": 17.4}, "ground_state": {"method": "r²SCAN+rVV10", "program": "dft", "energy_above_hull_meV_per_atom": 32, "band_gap_eV": 2.24, "magnetic_order": "none"}, "notes_on_the_results": {"notes": ["With 2% less and more volume (steps of 0.02 in ln V), and the shape and atoms relaxed, the pressure changes by +0.37 and −0.32 GPa, which is a bulk modulus of 17.4 GPa. Each 1% of volume changes a by 0.07% and c by 0.86%.", "The r²SCAN+rVV10 gap changes by −105 meV when squeezed and by +112 meV when stretched, so dE/d ln V is 5.43 eV and dE/dP is −312.5 meV per GPa.", "The least direct gap changes by −108 meV when squeezed and by +114 meV when stretched, so its dE/d ln V is 5.53 eV and its dE/dP is −318.4 meV per GPa."]}, "run_times": {"this_property": ["r²SCAN+rVV10 relaxation in a fixed cell, 5 runs (9 atoms, 150 k-points): from 4 s (1 step) to 8 s (4 steps) on 16 vCPUs (AMD EPYC), summing to 32 s.", "r²SCAN+rVV10 single point with band energies, 3 runs (9 atoms, 4×4×4 k-mesh, bands at 33 k-points): 8 to 9 s each on 4 vCPUs (AMD EPYC), summing to 25 s.", "Together these used 10 vCPU-minutes."]}}